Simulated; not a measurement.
{"material": "amorphous SiO₂/largely crystalline HfO₂ with an oxide layer of 75% Li and 25% Al", "family": "dipole layers between amorphous silica and largely crystalline hafnia", "design": {"dopant": "Al", "codopant": "Li", "share": 75}, "added_cations_1e14_per_cm2": {"Al": 1.81, "Li": 5.44}, "method": "Learned potentials made this structure. NEP89 quenched the two films, and PET-MAD relaxed them, and then, with every mass set to 25 u, melted the middle of the stack at 5000 K, held it at 3200 K for 4.5 ps, cooled it to 1400 K in 9 ps and then to 100 K, and relaxed it. r²SCAN at 500 eV (PAW, Γ point, dipole correction) then relaxed it for up to 12 steps, towards 0.12 eV/Å. Atoms tagged 0 stayed where the potentials put them, and those tagged 2 moved as one body. The undoped stacks' and crystalline oxides' values were calculated beforehand in the DFT code, with the same PAW files. A threshold shift is the vacuum step of a blank, which is the same stack with a layer of HfO₂, less this stack's.", "check_against_measurements": "This method missed its check: for six elements, differences between mean shifts were 0.32 V off, where 0.25 was allowed and predicting no change gives 0.44. That supports a large change's direction, and not its size. The other quantities are unchecked. Measured with Al alone, in other stacks: +40 mV for each 10¹⁴/cm² (Suarez-Segovia et al., IEEE Electron Device Letters), and +0.12 V for 0.56 nm of its oxide (Zheng et al., IEEE Transactions on Electron Devices, 2022). No measured shift was compared for Li.", "limits": "There is no silicon channel, gate metal or fixed charge, and the layer was put at the interface by hand. The potentials have no explicit long-range electrostatics. PET-MAD's energies favour large dipoles more than r²SCAN's do, so it probably exaggerates differences between layers. The slab's free faces can set its gap. The melt's height is fixed by an assumed volume for each oxide, which the added thickness mostly repeats.", "note": "This is one small glass. Its step scatters from glass to glass by 0.6 to 1.2 V, depending on the layer, so only the mean of many is a prediction. A state's shares are as the DFT code divides it among the atoms, and another division would give other shares.", "zero_of_the_shifts": "The blank only adds HfO₂ to HfO₂, which should shift nothing, yet its vacuum step lies 0.26 ± 0.05 V from that of the stack with no layer, for an unknown cause. So the zero of these shifts is unsure by about that much, and those from the blank were mostly more negative than the measured ones.", "threshold_shift_of_all_cells_V": {"mean": -0.633, "standard_error": 0.081, "cells": 126, "mean_from_the_stack_with_no_layer": -0.372}, "r2SCAN": {"vacuum_step_hafnia_less_silica_eV": 0.076, "slab_gap_eV": 3.929, "highest_filled_state_shares": {"Si": 0.0, "O": 0.93, "Hf": 0.07, "Li": 0.0, "Al": 0.0}, "lowest_empty_state_shares": {"Si": 0.28, "O": 0.64, "Hf": 0.05, "Li": 0.03, "Al": 0.0}, "threshold_shift_V": -2.051, "largest_force_left_eV_per_angstrom": 0.088, "dopants": {"Al": {"effective_coordination_number": 4.35, "oxygen_bond_angstrom": 1.816, "share_of_its_oxygens_on_Si": 0.44, "share_of_its_oxygens_on_Hf": 0.67}, "Li": {"effective_coordination_number": 2.97, "oxygen_bond_angstrom": 1.977, "share_of_its_oxygens_on_Si": 0.59, "share_of_its_oxygens_on_Hf": 0.59}}, "Si_O_Si_bridges": 40, "oxygens_on_one_Si": 17, "O_O_bonds": 0}, "structure_from_the_learned_potentials": {"cell_angstrom": [10.5, 10.5, 28.0], "elements": "Si Si O O O Si O Si Si O O Si O O Si O O O O O O Si O O Si Si Si Si O O O Si O O O O Si O Si O O O O O Si O O O Si O O Si O Si O O Si O O O Si O Si O O O O O Si O Si O O O O Hf O Hf O Hf O O Hf O Hf Hf O O Hf O O O Hf O Hf O Hf O O O Hf O Hf O Hf Hf O Hf O O O O O O O O O O O O Hf O O O O Hf Hf O O Hf O O O Hf Hf Hf O Hf O O Hf O O O Li Al O O O O Li Li Li Li Al Li O O", "tags": "01101100010001111011011010111101100111011111110010010011101000001100010021211111222212222112121221111122111221211121212122121212122221222111221111111111111111", "positions_angstrom": [[5.265, 9.789, 6.4], [7.703, 5.672, 9.509], [9.846, 6.884, 12.037], [4.364, 3.748, 6.805], [8.629, 4.849, 10.566], [0.076, 2.076, 12.479], [2.082, 4.79, 7.455], [4.171, 7.804, 8.413], [0.012, 1.104, 7.127], [6.771, 7.805, 13.377], [4.382, 6.175, 8.133], [0.307, 8.926, 6.135], [2.952, 1.602, 7.61], [6.914, 2.211, 17.081], [8.752, 7.766, 11.27], [5.806, 1.972, 13.576], [7.443, 6.966, 10.615], [5.263, 8.869, 7.777], [9.886, 9.74, 14.678], [8.639, 9.065, 12.194], [6.665, 4.502, 8.925], [3.063, 8.114, 11.472], [1.81, 2.946, 9.353], [0.81, 10.486, 6.238], [8.926, 10.113, 13.398], [8.231, 9.89, 6.372], [0.722, 6.116, 12.393], [6.199, 6.548, 14.152], [10.059, 2.653, 11.026], [3.673, 0.058, 13.378], [0.596, 0.721, 8.625], [5.582, 1.728, 11.985], [9.246, 4.326, 18.825], [3.448, 6.298, 5.764], [4.139, 8.991, 5.474], [5.041, 5.616, 13.461], [2.857, 0.57, 11.919], [6.386, 2.796, 11.071], [2.056, 1.378, 8.943], [2.071, 6.896, 11.905], [9.522, 8.34, 9.91], [5.918, 0.185, 11.618], [7.498, 5.555, 14.429], [0.078, 3.089, 13.684], [10.074, 4.166, 10.506], [1.55, 1.445, 12.314], [1.498, 8.148, 5.344], [10.365, 4.466, 8.932], [7.172, 4.285, 15.384], [6.758, 9.815, 5.713], [2.825, 8.132, 7.555], [5.634, 3.568, 9.831], [8.307, 6.558, 8.224], [2.994, 7.885, 5.947], [3.716, 7.957, 9.959], [2.722, 0.578, 10.123], [0.308, 0.118, 15.767], [8.932, 0.849, 6.764], [2.176, 9.455, 11.668], [9.318, 9.075, 5.446], [3.603, 5.219, 7.025], [0.397, 2.699, 7.016], [4.455, 2.186, 7.411], [5.073, 0.924, 6.574], [4.443, 4.436, 10.417], [0.766, 4.831, 11.391], [5.297, 2.321, 8.81], [10.45, 8.149, 7.554], [1.056, 3.74, 8.125], [4.364, 8.053, 12.38], [9.045, 8.014, 8.383], [8.076, 9.159, 7.805], [2.035, 5.577, 22.596], [2.661, 3.946, 14.556], [9.03, 5.577, 22.593], [6.553, 1.181, 15.308], [5.825, 9.511, 18.868], [3.667, 5.822, 18.638], [9.047, 6.882, 18.876], [5.041, 2.955, 17.519], [9.023, 2.767, 22.652], [2.029, 0.326, 22.602], [0.281, 1.618, 22.23], [0.285, 0.365, 20.647], [7.105, 0.688, 18.622], [9.037, 9.456, 21.133], [9.035, 0.328, 22.604], [0.28, 3.091, 20.844], [3.782, 6.866, 22.228], [3.713, 4.592, 17.08], [5.334, 6.957, 18.298], [5.532, 8.016, 22.656], [7.189, 5.955, 18.481], [5.528, 0.326, 22.589], [1.904, 8.204, 16.699], [7.29, 0.359, 20.646], [2.033, 4.204, 21.125], [7.712, 4.749, 16.876], [1.941, 4.624, 19.017], [3.649, 9.232, 16.776], [3.872, 5.389, 15.185], [4.451, 1.538, 15.965], [9.028, 4.202, 21.127], [7.268, 5.613, 20.646], [0.248, 5.607, 18.4], [5.681, 8.67, 17.052], [8.906, 1.714, 18.542], [5.525, 4.206, 21.129], [2.035, 2.769, 22.653], [5.392, 6.96, 15.521], [2.032, 8.019, 22.654], [7.276, 10.154, 16.789], [0.278, 9.664, 17.126], [5.591, 4.48, 18.913], [7.287, 8.337, 20.843], [5.349, 1.694, 18.91], [5.528, 5.574, 22.607], [8.848, 9.661, 19.06], [3.77, 0.357, 20.641], [7.425, 7.494, 17.034], [5.533, 9.448, 21.125], [5.525, 2.767, 22.653], [0.026, 7.108, 16.832], [3.783, 8.333, 20.836], [5.35, 9.842, 15.109], [3.777, 1.617, 22.222], [9.086, 2.992, 17.091], [3.779, 3.081, 20.828], [0.125, 4.377, 16.419], [7.282, 6.866, 22.23], [0.285, 8.337, 20.834], [0.287, 5.614, 20.641], [7.275, 3.087, 20.834], [9.074, 8.431, 17.582], [0.285, 6.87, 22.224], [2.034, 9.455, 21.127], [3.786, 5.61, 20.644], [5.612, 9.434, 13.119], [5.592, 3.98, 15.551], [2.181, 7.197, 18.382], [7.278, 1.62, 22.224], [9.037, 8.017, 22.656], [0.59, 5.723, 13.94], [2.583, 6.855, 15.499], [2.971, 3.481, 10.969], [0.923, 4.145, 14.766], [8.028, 2.944, 15.088], [7.474, 10.45, 13.967], [1.853, 10.382, 15.356], [3.949, 1.919, 11.768], [4.049, 2.593, 14.207], [9.801, 6.133, 15.319], [10.246, 0.524, 18.855], [0.758, 9.678, 10.189], [3.642, 10.495, 15.344], [4.729, 5.801, 11.653], [9.558, 0.858, 12.655], [10.266, 1.564, 16.13]]}, "structure_after_r2SCAN": {"cell_angstrom": [10.5, 10.5, 28.0], "elements": "Si Si O O O Si O Si Si O O Si O O Si O O O O O O Si O O Si Si Si Si O O O Si O O O O Si O Si O O O O O Si O O O Si O O Si O Si O O Si O O O Si O Si O O O O O Si O Si O O O O Hf O Hf O Hf O O Hf O Hf Hf O O Hf O O O Hf O Hf O Hf O O O Hf O Hf O Hf Hf O Hf O O O O O O O O O O O O Hf O O O O Hf Hf O O Hf O O O Hf Hf Hf O Hf O O Hf O O O Li Al O O O O Li Li Li Li Al Li O O", "tags": "01101100010001111011011010111101100111011111110010010011101000001100010021211111222212222112121221111122111221211121212122121212122221222111221111111111111111", "positions_angstrom": [[5.265, 9.789, 6.4], [7.679, 5.67, 9.489], [9.743, 6.852, 12.043], [4.364, 3.748, 6.805], [8.596, 4.85, 10.548], [-0.051, 1.991, 12.394], [2.082, 4.79, 7.455], [4.171, 7.804, 8.413], [0.012, 1.104, 7.127], [6.63, 7.674, 13.286], [4.382, 6.175, 8.133], [0.307, 8.926, 6.135], [2.952, 1.602, 7.61], [6.746, 2.064, 17.027], [8.67, 7.718, 11.239], [5.685, 1.857, 13.528], [7.367, 6.948, 10.562], [5.263, 8.869, 7.777], [9.752, 9.588, 14.565], [8.452, 9.019, 12.117], [6.665, 4.502, 8.925], [2.934, 8.07, 11.431], [1.802, 2.94, 9.355], [0.81, 10.486, 6.238], [8.788, 10.039, 13.328], [8.231, 9.89, 6.372], [0.61, 6.06, 12.383], [6.071, 6.408, 14.065], [9.941, 2.597, 10.948], [3.55, -0.006, 13.278], [0.596, 0.721, 8.625], [5.468, 1.676, 11.938], [9.118, 4.055, 18.732], [3.448, 6.298, 5.764], [4.139, 8.991, 5.474], [4.929, 5.471, 13.357], [2.772, 0.534, 11.848], [6.305, 2.774, 11.081], [2.056, 1.378, 8.943], [1.934, 6.859, 11.862], [9.495, 8.31, 9.915], [5.76, 0.131, 11.528], [7.369, 5.412, 14.364], [-0.068, 2.988, 13.607], [10.014, 4.122, 10.481], [1.417, 1.369, 12.171], [1.498, 8.148, 5.344], [10.365, 4.466, 8.932], [7.03, 4.131, 15.309], [6.758, 9.815, 5.713], [2.825, 8.132, 7.555], [5.616, 3.573, 9.827], [8.307, 6.558, 8.224], [2.994, 7.885, 5.947], [3.668, 7.92, 9.945], [2.765, 0.549, 10.076], [0.174, -0.056, 15.67], [8.932, 0.849, 6.764], [2.056, 9.418, 11.57], [9.318, 9.075, 5.446], [3.603, 5.219, 7.025], [0.397, 2.699, 7.016], [4.455, 2.186, 7.411], [5.073, 0.924, 6.574], [4.402, 4.445, 10.356], [0.686, 4.766, 11.394], [5.297, 2.321, 8.81], [10.45, 8.149, 7.554], [1.056, 3.74, 8.125], [4.217, 7.968, 12.36], [9.045, 8.014, 8.383], [8.076, 9.159, 7.805], [1.857, 5.305, 22.486], [2.521, 3.804, 14.424], [8.853, 5.305, 22.483], [6.386, 1.049, 15.258], [5.648, 9.286, 18.771], [3.49, 5.61, 18.546], [8.879, 6.628, 18.766], [4.859, 2.764, 17.439], [8.846, 2.495, 22.542], [1.852, 0.054, 22.492], [0.104, 1.346, 22.12], [0.108, 0.093, 20.537], [6.91, 0.48, 18.534], [8.86, 9.184, 21.023], [8.858, 0.056, 22.494], [0.103, 2.819, 20.734], [3.605, 6.594, 22.119], [3.541, 4.411, 16.967], [5.147, 6.75, 18.176], [5.355, 7.744, 22.546], [6.987, 5.77, 18.393], [5.35, 0.054, 22.479], [1.754, 7.988, 16.619], [7.113, 0.087, 20.536], [1.856, 3.932, 21.015], [7.571, 4.587, 16.801], [1.779, 4.393, 18.902], [3.471, 9.07, 16.667], [3.752, 5.213, 15.086], [4.29, 1.372, 15.875], [8.85, 3.93, 21.017], [7.091, 5.341, 20.536], [0.08, 5.357, 18.299], [5.503, 8.487, 16.944], [8.73, 1.462, 18.433], [5.348, 3.934, 21.019], [1.857, 2.497, 22.543], [5.253, 6.806, 15.426], [1.855, 7.747, 22.544], [7.034, 10.004, 16.679], [0.14, 9.461, 17.005], [5.413, 4.274, 18.811], [7.11, 8.065, 20.734], [5.154, 1.479, 18.809], [5.35, 5.302, 22.497], [8.682, 9.412, 18.944], [3.593, 0.085, 20.531], [7.252, 7.327, 16.965], [5.356, 9.176, 21.015], [5.348, 2.495, 22.543], [-0.109, 6.89, 16.737], [3.606, 8.061, 20.726], [5.176, 9.677, 14.991], [3.6, 1.345, 22.112], [8.916, 2.775, 17.023], [3.602, 2.809, 20.718], [-0.025, 4.19, 16.335], [7.104, 6.594, 22.12], [0.108, 8.065, 20.724], [0.11, 5.342, 20.532], [7.098, 2.815, 20.724], [8.936, 8.18, 17.491], [0.108, 6.598, 22.114], [1.857, 9.183, 21.017], [3.609, 5.338, 20.535], [5.513, 9.342, 13.031], [5.452, 3.827, 15.475], [2.039, 7.01, 18.296], [7.101, 1.348, 22.115], [8.86, 7.745, 22.546], [0.458, 5.618, 13.911], [2.473, 6.677, 15.411], [2.934, 3.51, 11.004], [0.792, 4.016, 14.698], [7.872, 2.778, 15.019], [7.339, 10.354, 13.904], [1.707, 10.273, 15.22], [3.836, 1.928, 11.761], [3.865, 2.405, 14.102], [9.604, 5.934, 15.253], [10.067, 0.268, 18.749], [0.592, 9.721, 10.24], [3.484, 10.333, 15.254], [4.649, 5.841, 11.579], [9.44, 0.765, 12.568], [10.105, 1.376, 16.035]]}, "run_times": ["melt and quench of 2 cells with the learned potential PET-MAD, 64 runs (158 atoms): 1,994 to 8,509 s each on 4 vCPUs (AMD EPYC, Intel Xeon).", "r²SCAN relaxation, 126 runs (158 atoms): 89 to 1,089 s each on 16 vCPUs (AMD EPYC, Intel Xeon).", "HSE06 single point, 4 runs (158 atoms): 384 to 628 s each on 16 vCPUs (AMD EPYC, Intel Xeon)."]}